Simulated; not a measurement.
{"formula": "InGa4Sb5", "space_group": "R3m", "property": "spin–orbit splittings at the band edges", "method": {"name": "r²SCAN with spin–orbit coupling", "program": "dft", "known_error": "In our tests on 11 semiconductors with no atom heavier than tellurium, r²SCAN's split-off energies were typically 5% under the measured ones (in Carrier and Wei, arXiv:cond-mat/0403409), while its gaps are usually too narrow, and its spin splittings have had only one test against measurement (Sakano et al., arXiv:1205.3005)."}, "notes": ["The bands, and so the gap, were made self-consistent with spin–orbit coupling, with no atom moved.", "The remaining notes are on the crystal's structure and ground state.", "With spin–orbit coupling a gap in r²SCAN+rVV10 is usually too narrow, so it needn't be nearer the real one than the gap without."], "caution": "The crystal's structure or ground state is in some doubt; see the notes after the results.", "values": {"r²SCAN_gap_without_the_coupling_eV": 0.13, "r²SCAN_gap_with_the_coupling_eV": 0.0}, "structure": {"cell": {"a": 4.373, "c": 53.734}, "sites": [["In", "3a", 0, 0, 0], ["Ga", "3a", 0, 0, 0.1988], ["Ga", "3a", 0, 0, 0.4017], ["Ga", "3a", 0, 0, 0.5973], ["Ga", "3a", 0, 0, 0.8002], ["Sb", "3a", 0, 0, 0.0523], ["Sb", "3a", 0, 0, 0.248], ["Sb", "3a", 0, 0, 0.4509], ["Sb", "3a", 0, 0, 0.6463], ["Sb", "3a", 0, 0, 0.8495]], "relaxed_in": "r²SCAN+rVV10", "starting_structure": "a calculated one from the Materials Project"}, "ground_state": {"method": "r²SCAN+rVV10", "program": "dft", "energy_above_hull_meV_per_atom": 15, "magnetic_order": "none"}, "notes_on_the_results": {"notes": ["With the coupling any gap is under 0.05 eV in this functional, so there are no band edges to tell of.", "HSE06 with the coupling keeps a gap, of 0.19 eV.", "The remaining notes are on the crystal's structure and ground state.", "In r²SCAN+rVV10, a gap as narrow as this crystal's is often half the real one, or less."]}, "run_times": {"this_property": ["r²SCAN single point, 2 runs (10 atoms): 9 s (49 k-points) and 15 s (169 k-points) on 4 vCPUs (AMD EPYC).", "r²SCAN single point with band energies, 3 runs (10 atoms, 100 k-points): from 15 s (bands at 3 k-points) to 29 s (bands at 55 k-points) on 4 vCPUs (AMD EPYC), summing to 62 s.", "r²SCAN+SOC single point with band energies (10 atoms, 64 k-points, with a search for the band edges over many further k-points): 64 s on 16 vCPUs (AMD EPYC).", "Together these used 23 vCPU-minutes."]}}